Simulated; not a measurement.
{"formula": "Na5Zr2F13", "space_group": "C2/m", "property": "elastic stiffness", "method": {"name": "r²SCAN, from the stresses under strains of about 1% with the atoms relaxed, at 0 K", "program": "dft", "known_error": "In our tests of r²SCAN on semiconductors and insulators without moments, the bulk modulus was typically 6% from the measured one (167 crystals), and the shear modulus 4%, mostly too high (57)."}, "notes": ["The constants are the independent ones, in Voigt's notation, with x along a and y in the plane of a and b.", "The first three moduli are a polycrystal's, as Hill's means of Reuss's and Voigt's bounds, and they give the sound speeds and the Debye temperature. The hydrostatic bulk modulus is a single crystal's, in the limit of zero pressure. The minimum conductivity is Cahill's estimate of what vibrations alone would carry in the same solid fully disordered, at high temperature, and isn't the crystal's.", "An elastically stable crystal can still have unstable vibrations.", "The remaining notes are on the crystal's structure and ground state.", "The gap of a halide in r²SCAN is typically 25 to 35% too narrow, by our tests."], "caution": "The crystal's structure or ground state is in some doubt; see the notes after the results.", "values": {"bulk_modulus_GPa": 51.4, "shear_modulus_GPa": 23.5, "young_modulus_GPa": 61.2, "poisson_ratio": 0.3, "elastically_stable": true, "elastic_constants_GPa": {"C11": 83.6, "C12": 28.0, "C13": 36.9, "C22": 99.9, "C23": 26.4, "C33": 98.1, "C44": 17.0, "C55": 29.4, "C66": 16.2, "C15": 6.0, "C25": 1.4, "C35": 0.1, "C46": 4.2}, "density_g_per_cm3": 3.42, "hydrostatic_bulk_modulus_GPa": 51.2, "bulk_modulus_bounds_GPa": [51.2, 51.6], "shear_modulus_bounds_GPa": [21.8, 25.2], "universal_anisotropy_index": 0.79, "bulk_over_shear_modulus": 2.18, "young_moduli_along_x_y_z_GPa": [65.1, 88.1, 79.4], "linear_compressibilities_along_x_y_z_per_TPa": [7.43, 6.46, 5.66], "longitudinal_sound_speed_km_per_s": 4.92, "transverse_sound_speed_km_per_s": 2.62, "mean_sound_speed_km_per_s": 2.93, "debye_temperature_K": 369, "minimum_lattice_thermal_conductivity_W_per_m_K": 1.0}, "structure": {"cell": {"a": 11.559, "b": 5.485, "c": 8.403, "beta": 97.22}, "sites": [["Na", "2a", 0, 0, 0], ["Na", "4i", 0.1642, 0, 0.4278], ["Na", "4i", 0.2778, 0, 0.8454], ["Zr", "4i", 0.4266, 0, 0.255], ["F", "2d", 0, 0.5, 0.5], ["F", "8j", 0.0623, 0.261, 0.249], ["F", "8j", 0.134, 0.2729, 0.9312], ["F", "8j", 0.1821, 0.2616, 0.6431]], "relaxed_in": "r²SCAN", "starting_structure": "a calculated one from the Materials Project"}, "ground_state": {"method": "r²SCAN", "program": "dft", "energy_above_hull_meV_per_atom": 0, "magnetic_order": "none"}, "notes_on_the_results": {"notes": ["The remaining notes are on the crystal's structure and ground state.", "Learned potentials relaxed some other structures of this formula and put them higher, and DFT didn't calculate them, so one may still be lower."]}, "run_times": {"this_property": ["r²SCAN relaxation in a fixed cell for the elastic constants, 9 runs (20 atoms, 72 k-points): from 14 s (1 step) to 63 s (5 steps) on 4 vCPUs, summing to 5.0 min."]}}